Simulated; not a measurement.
{"formula": "HfNi4P2", "space_group": "P4_2/mnm", "property": "surface energy and work function", "of": {"face": "(2 1 1)", "termination": "Ni, with NiP at 0.16 Å beneath it as cut"}, "method": {"name": "r²SCAN on a slab", "program": "dft", "known_error": "In our r²SCAN tests, work functions were 0.2 eV too low on average and up to 0.7 (37 faces of 16 crystals), and five elements' mean surface energies within 21% of measurement; compounds' are untested."}, "notes": ["The slab has no spin, so any moment that Ni would take up at the face is left out.", "The surface stress is rough: in our test on one face of a metal, it went from 0.8 to 1.9 N/m with the mesh and the thickness.", "The slab is bare and stoichiometric. A learned potential (PET-OMat) chose its cut and starting positions, from which r²SCAN relaxed it. A reconstruction may have been missed, and no other thickness was tried.", "The values leave out spin–orbit coupling."], "structure": {"cell": {"a": 6.874, "c": 3.53}, "sites": [["Hf", "2a", 0, 0, 0], ["Ni", "8i", 0.1672, 0.5833, 0], ["P", "4f", 0.2805, 0.2805, 0]], "relaxed_in": "r²SCAN", "starting_structure": "a calculated one from the Materials Project", "slab": {"atoms": 70, "thickness_A": 11.6, "surface_cell": {"a": 7.73, "b": 9.85, "gamma": 109.1}}}, "values": {"surface_energy_J_per_m2": 1.83, "work_function_eV": 4.58, "tensile_surface_stress_averaged_over_directions_N_per_m": 1.7, "outer_atoms_move_out_from_slab_middle_A": {"Ni": -0.13}}, "ground_state": {"method": "r²SCAN", "program": "dft", "energy_above_hull_meV_per_atom": 0, "magnetic_order": "none"}, "notes_on_the_results": {"notes": ["The cut breaks 19.5 Hf–Ni (2.95 to 3.09 Å), 16.7 Ni–Ni (2.43 to 2.57 Å), 13.9 Ni–P (2.22 to 2.25 Å), 8.3 Hf–P (2.73 to 2.77 Å) and 2.8 Hf–Hf (3.53 Å) bonds per nm², for the two new faces together."]}, "run_times": {"this_property": ["The learned potential PET-OMat, first guess at the structure, which DFT may not use (14 atoms): 14 s on 4 vCPUs (AMD EPYC).", "The learned potential PET-OMat, screening and relaxations of candidate slabs, 3 runs (at most 112 atoms): from 88 s (1 face) to 3.3 min (12 faces) on 16 vCPUs, summing to 7.3 min.", "r²SCAN relaxation in a fixed cell, 5 runs (cell with vacuum): from 52 s (42 atoms, 44 k-points, 5 steps) to 9.8 min (84 atoms, 36 k-points, 6 steps) on 16 vCPUs, summing to 15 min.", "r²SCAN single point, 9 runs: from 32 s (14 atoms, 1,280 k-points) to 9.2 min (84 atoms, 64 k-points, cell with vacuum) on 16 vCPUs, summing to 24 min.", "r²SCAN single point (14 atoms, 1,176 k-points): 2.4 min on 4 vCPUs (AMD EPYC 9R45).", "Together these used 13 vCPU-hours.", "These runs were for 5 cuts of its faces together."]}}